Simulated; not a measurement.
{"formula": "Ca2(BO3)Cl", "space_group": "P2_1/c", "property": "band gap", "method": {"name": "HSE06, without phonons or spin–orbit coupling, but for the values that name the coupling", "program": "dft"}, "notes": ["Coordinates of k are in the reciprocal axes of the conventional cell."], "structure": {"cell": {"a": 3.937, "b": 8.69, "c": 12.383, "beta": 100.43}, "sites": [["Ca", "4e", 0.1703, 0.1205, 0.1169], ["Ca", "4e", 0.2049, 0.6179, 0.1389], ["B", "4e", 0.2095, 0.1337, 0.8442], ["O", "4e", 0.0166, 0.1403, 0.9273], ["O", "4e", 0.2761, 0.2299, 0.2954], ["O", "4e", 0.3013, 0.5098, 0.3117], ["Cl", "4e", 0.3033, 0.6267, 0.9119]], "relaxed_in": "r²SCAN", "starting_structure": "a measured one from the Crystallography Open Database"}, "values": {"band_gap_eV": 6.33, "gap_type": "indirect", "valence_top_at": "zone-boundary point k = (0.5, 0, 0)", "conduction_bottom_at": "Γ", "least_direct_gap_eV": 6.47, "least_direct_gap_at": "Γ", "band_gap_with_spin_orbit_eV": 6.33}, "ground_state": {"method": "r²SCAN", "program": "dft", "energy_above_hull_meV_per_atom": 0, "band_gap_eV": 5.33, "magnetic_order": "none"}, "notes_on_the_results": {"notes": ["Spin–orbit coupling doesn't change the gap in r²SCAN on this structure, and so is taken not to change HSE06's."], "on_the_method": {"known_error": "In our tests on 19 crystals other than halides to which it gave over 6 eV, HSE06 missed the measured gap, mostly an edge of absorption, by 0.65 eV on average, and was usually too narrow."}}, "run_times": {"this_property": ["HSE06 single point with band energies (28 atoms, 20 k-points, bands at 6 k-points): 36 s on 16 vCPUs (AMD EPYC).", "r²SCAN+SOC single point with band energies (28 atoms, 24 k-points, with a search for the band edges over many further k-points): 60 s on 16 vCPUs (AMD EPYC).", "Together these used 26 vCPU-minutes.", "Of these, the runs added for a study of the band edges with spin–orbit coupling (methods run: r²SCAN+SOC) used 16 vCPU-minutes.", "A calculation may also rest on runs that weren't added for it."]}}